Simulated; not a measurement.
{"title": "On amorphous Al₂O₃ with 7.2 F per nm², AlCl₂(CH₃) hands one Cl to one Al atom, and leaves with one of the surface's halogen atoms", "sort": "barrier of a ligand exchange", "process": "A model of a step in thermal atomic layer etching. Materials and reagents are varied systematically, so this pair needn't be a known or workable etch.", "equation": "F* + AlCl₂(CH₃) → Cl* + AlFCl(CH₃)", "notation": "A star marks what is bound to the surface. Each gas is the one written molecule, though some would condense or form dimers, as those of Al and Ga do strongly.", "surface": "amorphous Al₂O₃ with 7.2 F per nm². The reacting atom is one of the top Al atoms, chosen for its bonds to F. It starts with 2 O and 2 F as neighbours, of which 1 F is terminal. Only paths that hand the ligand to that atom were searched.", "series": [{"series": "On fluorides and fluorinated surfaces, AlCl₂(CH₃) hands one Cl to a metal atom, and leaves with one of the surface's halogen atoms", "what_changes": "the surface", "here": "amorphous Al₂O₃ with 7.2 F per nm²"}, {"series": "On surfaces of Al₂O₃ that end in a halide, AlCl₂(CH₃) hands one Cl to a metal atom, and leaves with one of the surface's halogen atoms", "what_changes": "the face or the site", "here": "amorphous Al₂O₃ with 7.2 F per nm²"}, {"series": "On amorphous Al₂O₃ with 7.2 F per nm², a reagent hands one Cl to one Al atom, and leaves with one of the surface's halogen atoms", "what_changes": "the reagent", "here": "AlCl₂(CH₃)"}, {"series": "On amorphous Al₂O₃ with 7.2 F per nm², a compound of Al hands one Cl to one Al atom, and leaves with one of the surface's halogen atoms", "what_changes": "the ligands that stay", "here": "AlCl₂(CH₃)"}], "method": {"slab": "The slab was cut from a glass that the learned potential PET-MAD-S 1.6 quenched from the melt, and that r²SCAN+rVV10 relaxed to zero stress. Its lower part is held, and carries three split water molecules. That potential placed the water, and annealed the slab, and r²SCAN+rVV10 then chose among several forms. The top's F atoms took the places of the hydroxyls from four split water molecules. A search with that potential then led to a lower form of its top, which DFT confirmed and relaxed. For this record DFT relaxed all but the 52 held atoms of the slab's 103 (Al₃₆H₆O₅₃F₈), in a periodic cell of 10.36 by 10.70 Å at 90° (1.11 nm²) that is 27.5 Å high.", "dft": "Plane-wave PAW DFT, with a cutoff of 570 eV (around which the plane waves fade out), the Γ point alone, Gaussian smearing of 0.02 eV and a dipole correction. Each gas is one molecule in a box, at the same cutoff. Structures were converged on r²SCAN+rVV10's own forces, to 0.03 eV/Å unless a doubt says otherwise, by our optimiser, in which a learned potential only chooses the next point. Each energy is then a single point with a search for lower electronic states, magnetic ones included. The values in HSE06-D3(BJ), rev-vdW-DF2, RPBE and ωB97M-V are such single points on r²SCAN+rVV10's structures, and not those methods' own minima or saddles. RPBE has no dispersion term, so can put a state that dispersion binds, as it does a large adsorbed molecule, far too high.", "search": "Paths were searched with the potential PET-MAD (PET-MAD-S 1.6, learned from r²SCAN without spin), with D3(BJ) added. From 26 choices of reacting atoms it relaxed 224 poses with the bonds half made, tried to climb from 38 of them to saddles, and drove the bonds from 20 other starts, and found 21 paths, repeats included. The choices were of these sorts: Al goes to a terminal F of the same Al atom; Al goes to a terminal F that isn't bonded to that Al atom; Al goes to a bridging F of the same Al atom; Al goes to a bridging F that isn't bonded to that Al atom. 5 of the lowest paths were then tried in DFT. The record gives one that runs downhill from the gas if there is one, and otherwise the lowest, preferring those without side reactions. Each saddle has a negative curvature in DFT, and was followed down on both sides. A lower path, or another reaction altogether, may exist. Any barrier between the gas and the path's start wasn't searched for in DFT. Where a path's products lie above its saddle, it was ranked mostly by their energy in the potential. The potential also searched for deeper bound states, from about 30 starts in which the ligand had already passed. By the potential, none was deep enough for its rise to the products to exceed the path's largest.", "zero_point_terms": "They are harmonic, from the vibrations of 12 atoms at and around the reacting bonds, with all the others held.", "warnings": "The optimiser's points go through the program's interface for dynamics, which can warn of a trajectory's energy whenever the search jumps to an unrelated structure. A real change of electronic state at a given structure shows against its single point, and is then listed as a doubt."}, "known_errors": ["This sort missed our check against the temperatures at which chlorosilanes begin to exchange Cl for F on fluoride powders, which tests only an order. Over 14 cases, the path's highest point over the free reagent in r²SCAN+rVV10 put 16 of 22 like pairs (73%) in the measured order, where the mark was 75% and chance gives 50%. No other reagent or sort of surface was tested. Si(CH₃)₄, which doesn't react, lay above SiCl₄ on 5 of the 5 fluorides that have both values, where the mark was 5 of 6. No single step's measured barrier was found.", "A search with twice the effort and another seed led DFT to a highest saddle or a product over 0.1 eV lower in 8 of 28 repeated cases (by up to 1.19 eV), and to another sort of outcome in 3. On bare oxides alone, it found a lower one in 4 of 7. A finer k-mesh changed 14 cases' energies by 0.003 eV on average (0.4% of their mean size), and by at most 0.01.", "Molecules and crystals passed our check of the changes between like cases, against measured or tabulated enthalpies, which include the vibrations that these energies lack. r²SCAN+rVV10's mean errors, with their shares of the enthalpies' mean size, were 0.17 eV (5%) for 19 sublimations of halides, 0.10 eV (9%) for 13 gaseous dimers and adducts, 0.31 eV (33%) for 9 gas reactions that each exchange two to four F for Cl (half of it from InF₃ alone) and 0.33 eV (35%) for 4 reactions that form gaseous acetylacetonates. In the first two groups its values mostly lie above the enthalpies. On r²SCAN+rVV10's structures the four shares were 4, 8, 50 and 52% in HSE06-D3(BJ); 11, 10, 39 and 46% in rev-vdW-DF2; 43, 42, 41 and 53% in RPBE; 4, 5, 35 and 24% in ωB97M-V.", "Energies are electronic ones, extrapolated to no smearing, with no zero-point, thermal or entropy terms and no spin–orbit coupling. They hold for this slab and coverage, and the slab's size wasn't varied for this case."], "doubts": ["This is one patch of 1.1 nm² of one glass, whose sites differ from each other and from other patches'.", "Some of these results are doubtful; see the notes after them."], "reacting_bonds": {"site_and_mechanism": "Al goes to a terminal F of the same Al atom", "bonds_to_form": ["Cl105–Al84", "Al104–F101"], "bonds_to_break": ["Al104–Cl105"], "bonds_free_to_break_or_stay": ["F101–Al84"]}, "outcome": "One saddle was found on the path. The step's largest rise is from the adsorbed complex to the products apart.", "values": [{"quantity": "barrier", "definition": "The energy of the saddle less that of the adsorbed complex. The path itself starts 0.30 eV above the latter, and no barrier between those two was calculated.", "eV": {"r²SCAN+rVV10": 0.64, "HSE06-D3(BJ)": 0.7, "rev-vdW-DF2": 0.57, "RPBE": 0.66, "ωB97M-V": 0.62}, "agreement": "The slab's 4 methods with dispersion span 0.13 eV, or 20% of r²SCAN+rVV10's value.", "zero_point_term_to_add_eV": {"r²SCAN+rVV10": 0.0}}, {"quantity": "saddle's energy from the gas", "definition": "The energy of the saddle less that of the reactants apart. It's negative where the saddle lies below the gas's level.", "eV": {"r²SCAN+rVV10": -1.31, "HSE06-D3(BJ)": -1.3, "rev-vdW-DF2": -1.08, "RPBE": -0.21, "ωB97M-V": -1.3}, "agreement": "The slab's 4 methods with dispersion agree on the sign, and span 0.23 eV, or 18% of r²SCAN+rVV10's value. RPBE, without dispersion, has the same sign as r²SCAN+rVV10.", "zero_point_term_to_add_eV": {"r²SCAN+rVV10": 0.04}}, {"quantity": "reverse barrier", "definition": "The energy of the saddle less that of the path's end.", "eV": {"r²SCAN+rVV10": 0.18, "HSE06-D3(BJ)": 0.22, "rev-vdW-DF2": 0.17, "RPBE": 0.22, "ωB97M-V": 0.17}, "agreement": "The slab's 4 methods with dispersion span 0.05 eV, or 28% of r²SCAN+rVV10's value.", "zero_point_term_to_add_eV": {"r²SCAN+rVV10": -0.01}}, {"quantity": "largest rise", "definition": "Each method's own largest rise from one state to a later one, between the reactants and the products, among the states that it calculated. In r²SCAN+rVV10 it's from the adsorbed complex to the products apart.", "eV": {"r²SCAN+rVV10": 1.95, "HSE06-D3(BJ)": 1.96, "rev-vdW-DF2": 1.64, "RPBE": 0.93, "ωB97M-V": 1.89}, "agreement": "The slab's 4 methods with dispersion span 0.32 eV, or 16% of r²SCAN+rVV10's value.", "zero_point_term_to_add_eV": {"r²SCAN+rVV10": -0.04}}, {"quantity": "adsorption energy", "definition": "The energy of the adsorbed complex less that of the reactants apart. It's negative where the gas binds. That state is a chemically bound adduct, with Al104–F101 formed. Only places near the reacting sites were searched.", "eV": {"r²SCAN+rVV10": -1.95, "HSE06-D3(BJ)": -2.0, "rev-vdW-DF2": -1.66, "RPBE": -0.87, "ωB97M-V": -1.92}, "agreement": "The slab's 4 methods with dispersion agree on the sign, and span 0.34 eV, or 17% of r²SCAN+rVV10's value. RPBE, without dispersion, has the same sign as r²SCAN+rVV10.", "zero_point_term_to_add_eV": {"r²SCAN+rVV10": 0.04}}, {"quantity": "reaction energy", "definition": "The energy of the products apart less that of the reactants apart. It's negative where the step releases energy. The surface after was relaxed from this path's end, and may not be in its lowest form.", "eV": {"r²SCAN+rVV10": -0.01, "HSE06-D3(BJ)": -0.04, "rev-vdW-DF2": -0.02, "RPBE": 0.06, "ωB97M-V": -0.03}, "agreement": "The slab's 4 methods with dispersion agree on the sign, and span 0.03 eV.", "zero_point_term_to_add_eV": {"r²SCAN+rVV10": 0.0}}, {"quantity": "reaction energy before anything leaves", "definition": "The energy of the path's end less that of the reactants apart.", "eV": {"r²SCAN+rVV10": -1.49, "HSE06-D3(BJ)": -1.53, "rev-vdW-DF2": -1.25, "RPBE": -0.43, "ωB97M-V": -1.47}, "agreement": "The slab's 4 methods with dispersion agree on the sign, and span 0.28 eV, or 19% of r²SCAN+rVV10's value. RPBE, without dispersion, has the same sign as r²SCAN+rVV10.", "zero_point_term_to_add_eV": {"r²SCAN+rVV10": 0.05}}, {"quantity": "desorption energy of what leaves", "definition": "The energy of the products apart less that of the path's end. It includes the surface's relaxation afterwards, and no barrier to it was searched for.", "eV": {"r²SCAN+rVV10": 1.48, "HSE06-D3(BJ)": 1.48, "rev-vdW-DF2": 1.24, "RPBE": 0.49, "ωB97M-V": 1.44}, "agreement": "The slab's 4 methods with dispersion agree on the sign, and span 0.24 eV, or 16% of r²SCAN+rVV10's value. RPBE, without dispersion, has the same sign as r²SCAN+rVV10.", "zero_point_term_to_add_eV": {"r²SCAN+rVV10": -0.05}}], "rate_constants": {"about": "log₁₀ of rates in s⁻¹ over one saddle at one site, by harmonic transition-state theory. Each takes its method's energies, and r²SCAN+rVV10's quantum vibrations of the atoms that the zero-point terms cover, with those under 50 cm⁻¹ raised to that. The spread is that of the methods with dispersion. It isn't the whole error, since tunnelling, other paths, anharmonic motion and the other atoms' entropy are left out. None is given where a barrier is too low for the theory, or from a molecule that the method binds by under 3kT. They haven't been checked against measurements, and aren't rates of growth or etching.", "tables": [{"of": "From the adsorbed complex over the saddle. The molecule can desorb instead, so this doesn't rank gases by how readily they react. The products lie above this saddle, so the whole step can be far slower.", "rates": [{"celsius": 150, "log10_per_second": {"r²SCAN+rVV10": 4.8, "HSE06-D3(BJ)": 4.2, "rev-vdW-DF2": 5.6, "RPBE": 4.6, "ωB97M-V": 5.1}, "spread_in_decades": 1.4}, {"celsius": 250, "log10_per_second": {"r²SCAN+rVV10": 6.3, "HSE06-D3(BJ)": 5.8, "rev-vdW-DF2": 6.9, "RPBE": 6.1, "ωB97M-V": 6.5}, "spread_in_decades": 1.1}, {"celsius": 350, "log10_per_second": {"r²SCAN+rVV10": 7.3, "HSE06-D3(BJ)": 6.8, "rev-vdW-DF2": 7.8, "RPBE": 7.1, "ωB97M-V": 7.5}, "spread_in_decades": 1.0}]}, {"of": "Backwards from the path's end over the saddle. The molecule can desorb instead, so this doesn't rank gases by how readily they react.", "rates": [{"celsius": 150, "log10_per_second": {"r²SCAN+rVV10": 10.4, "HSE06-D3(BJ)": 9.9, "rev-vdW-DF2": 10.5, "RPBE": 9.9, "ωB97M-V": 10.5}, "spread_in_decades": 0.6}, {"celsius": 250, "log10_per_second": {"r²SCAN+rVV10": 10.8, "HSE06-D3(BJ)": 10.4, "rev-vdW-DF2": 10.9, "RPBE": 10.4, "ωB97M-V": 10.9}, "spread_in_decades": 0.5}, {"celsius": 350, "log10_per_second": {"r²SCAN+rVV10": 11.1, "HSE06-D3(BJ)": 10.7, "rev-vdW-DF2": 11.2, "RPBE": 10.7, "ωB97M-V": 11.1}, "spread_in_decades": 0.5}]}]}, "notes": ["The bond Al104–F101 is already made at the path's start, so the reagent is chemically bound there, and any barrier to that bond's forming is unknown."], "states": {"about": "All of these are r²SCAN+rVV10's, unless a key names another method. An atom's number is its place in the cell, and a bonded neighbour is any atom within about 1.3 times the sum of the covalent radii, which at a saddle can be a mere contact. Energies count from the surface before the step, with any arriving gas far away. An imaginary wavenumber is from DFT's curvature along a direction that the optimiser's model gave, so its size is a lower limit. Stiff vibrations are the harmonic ones above 1300 cm⁻¹, of the atoms around the reacting bonds alone. A slab's gap and edges are those of the whole thin slab at its k-points, surface states and underside included, so they aren't the material's own. Where a molecule has no bound empty level, its LUMO is a state of its box. The dipole is the whole cell's, and is positive where its positive end is on top.", "in_order": [{"state": "the surface before the step", "is": "a minimum", "lengths_Å": {"F101–Al84": 1.64}, "bonded_neighbours_Å": {"Al84": "F101 1.64, F100 1.75, O86 1.78, O87 1.80", "F101": "Al84 1.64"}, "bader_charges_e": {"Al84": 2.6, "F101": -0.87}, "gap_eV": {"r²SCAN+rVV10": 4.63, "HSE06-D3(BJ)": 5.66}, "band_edges_from_the_vacuum_eV": {"r²SCAN+rVV10": {"highest_filled": -8.27, "lowest_empty": -3.63}, "HSE06-D3(BJ)": {"highest_filled": -9.13, "lowest_empty": -3.47}}, "dipole_e_Å": -1.2}, {"state": "the arriving gas", "is": "a molecule of AlCH₃Cl₂", "lengths_Å": {"Al104–Cl105": 2.09}, "stiff_vibrations_per_cm": [1441, 1443, 3030, 3098, 3125], "bonded_neighbours_Å": {"Al104": "C107 1.92, Cl106 2.09, Cl105 2.09", "Cl105": "Al104 2.09"}, "bader_charges_e": {"Al104": 2.39, "Cl105": -0.83}, "homo_lumo_gap_eV": {"r²SCAN+rVV10": 6.51, "HSE06-D3(BJ)": 7.2}}, {"state": "the adsorbed complex", "is": "a minimum off the path, the lowest that was found with the gas whole, which may lie at another site", "energy_eV": -1.95, "lengths_Å": {"Al104–Cl105": 2.3, "Al104–F101": 1.82, "Cl105–Al89": 2.35}, "stiff_vibrations_per_cm": [1443, 1445, 3023, 3096, 3105], "bonded_neighbours_Å": {"Al89": "O90 1.85, O81 1.86, O78 1.88, O56 2.09, F71 1.90, Cl105 2.35", "F101": "Al84 1.77, Al104 1.82", "Al104": "F101 1.82, C107 1.92, Cl106 2.10, Cl105 2.30", "Cl105": "Al104 2.30, Al89 2.35"}, "bader_charges_e": {"Al89": 2.6, "F101": -0.92, "Al104": 2.46, "Cl105": -0.84, "sum over the atoms from the gas": 0.06}, "gap_eV": {"r²SCAN+rVV10": 4.0, "HSE06-D3(BJ)": 4.82}, "dipole_e_Å": -1.34, "other_bonds_since_the_reactants": "O70–Al84 and Al89–Cl105 formed, and O70–Al88 parted"}, {"state": "the path's start", "is": "a minimum", "energy_eV": -1.65, "lengths_Å": {"Cl105–Al84": 2.32, "Al104–F101": 1.76, "Al104–Cl105": 2.3, "F101–Al84": 1.87}, "other_bonds_since_the_reactants": "Al75–F100 formed, and Al63–F100 parted"}, {"state": "the saddle", "is": "a saddle", "energy_eV": -1.31, "lengths_Å": {"Cl105–Al84": 2.19, "Al104–F101": 1.71, "Al104–Cl105": 2.91, "F101–Al84": 1.9}, "angles_deg": {"Al104–Cl105–Al84": 79, "F101–Al84–Cl105": 82, "Cl105–Al104–F101": 65, "Al84–F101–Al104": 133}, "imaginary_wavenumber_per_cm": 137, "stiff_vibrations_per_cm": [1438, 1443, 3026, 3109, 3115], "bonded_neighbours_Å": {"Al84": "F100 1.80, F101 1.90, O86 1.82, O87 1.83, Cl105 2.19", "F101": "Al104 1.71, Al84 1.90", "Al104": "F101 1.71, F71 2.15, C107 1.91, Cl106 2.16", "Cl105": "Al84 2.19"}, "bader_charges_e": {"Al84": 2.59, "F101": -0.93, "Al104": 2.46, "Cl105": -0.82}, "gap_eV": {"r²SCAN+rVV10": 4.62, "HSE06-D3(BJ)": 5.66}, "dipole_e_Å": -0.95, "other_bonds_since_the_reactants": "F71–Al104, Al75–F100 and Al89–Cl106 formed, and Al63–F100 parted"}, {"state": "the path's end", "is": "a minimum", "energy_eV": -1.49, "lengths_Å": {"Cl105–Al84": 2.12, "Al104–F101": 1.71, "Al104–Cl105": 3.99, "F101–Al84": 1.94}, "stiff_vibrations_per_cm": [1438, 1442, 3030, 3105, 3113], "bonded_neighbours_Å": {"Al84": "F100 1.80, F101 1.94, O86 1.83, O87 1.84, Cl105 2.12", "F101": "Al104 1.71, Al84 1.94", "Al104": "F101 1.71, F71 1.85, C107 1.90, Cl106 2.18", "Cl105": "Al84 2.12"}, "bader_charges_e": {"Al84": 2.58, "F101": -0.92, "Al104": 2.49, "Cl105": -0.83}, "gap_eV": {"r²SCAN+rVV10": 4.23, "HSE06-D3(BJ)": 5.08}, "dipole_e_Å": -1.09, "other_bonds_since_the_reactants": "F71–Al104, Al75–F100 and Al89–Cl106 formed, and Al63–F100 parted"}, {"state": "the surface after the step", "is": "a minimum", "lengths_Å": {"Cl105–Al84": 2.08}, "bonded_neighbours_Å": {"Al84": "F100 1.75, O86 1.78, O87 1.80, Cl105 2.08", "Cl105": "Al84 2.08"}, "bader_charges_e": {"Al84": 2.56, "Cl105": -0.82}, "gap_eV": {"r²SCAN+rVV10": 4.64, "HSE06-D3(BJ)": 5.67}, "band_edges_from_the_vacuum_eV": {"r²SCAN+rVV10": {"highest_filled": -8.23, "lowest_empty": -3.59}, "HSE06-D3(BJ)": {"highest_filled": -9.09, "lowest_empty": -3.42}}, "dipole_e_Å": -1.18}, {"state": "the leaving gas", "is": "a molecule of AlCH₃ClF", "lengths_Å": {"Al104–F101": 1.64}, "stiff_vibrations_per_cm": [1443, 1444, 3031, 3100, 3124], "bonded_neighbours_Å": {"F101": "Al104 1.64", "Al104": "F101 1.64, C107 1.92, Cl106 2.09"}, "bader_charges_e": {"F101": -0.89, "Al104": 2.44}, "homo_lumo_gap_eV": {"r²SCAN+rVV10": 6.9, "HSE06-D3(BJ)": 7.41}}]}, "structures": {"about": "Positions in Å of the reacting groups and the atoms that hold them, with the vacuum along +z. The minima and saddles are r²SCAN+rVV10's. The slab is periodic in its plane, so two bonded atoms may be printed a cell apart.", "the path's start": "F71 9.23 -3.98 15.80; Al84 7.71 0.07 16.01; O86 7.52 1.84 15.74; O87 6.56 -0.64 14.81; Al89 7.79 -4.93 15.21; F100 9.43 0.49 15.94; F101 8.35 -1.61 16.51; Al104 7.87 -2.15 18.11; Cl105 6.64 -0.20 18.05; Cl106 6.83 -4.01 17.77; C107 9.20 -2.09 19.49; H108 8.75 -2.06 20.48; H109 9.84 -2.98 19.45; H110 9.83 -1.21 19.39", "the saddle": "F71 9.26 -3.95 15.87; Al84 7.68 0.06 16.09; O86 7.50 1.84 15.75; O87 6.57 -0.65 14.82; Al89 7.74 -4.98 15.25; F100 9.42 0.49 15.94; F101 8.38 -1.69 16.22; Al104 8.61 -2.76 17.54; Cl105 7.10 -0.35 18.16; Cl106 7.14 -4.34 17.66; C107 10.10 -2.58 18.71; H108 9.78 -2.40 19.74; H109 10.72 -3.48 18.71; H110 10.73 -1.74 18.41", "the path's end": "F71 9.34 -3.90 15.87; Al84 7.55 0.10 16.19; O86 7.49 1.86 15.65; O87 6.57 -0.66 14.82; Al89 7.72 -5.02 15.24; F100 9.31 0.46 16.08; F101 8.15 -1.70 16.59; Al104 8.84 -3.02 17.43; Cl105 6.58 0.20 18.07; Cl106 7.30 -4.54 17.63; C107 10.26 -2.74 18.66; H108 9.90 -2.25 19.57; H109 10.73 -3.68 18.96; H110 11.03 -2.09 18.24"}, "notes_on_the_results": {"doubts": ["At the path's start F100 has already moved 1.0 Å, and bonded to a new metal atom. That move's saddle wasn't sought, and may be the higher one."]}, "run_times": ["search for a molecule's low forms with the learned potential OrbMol-v2, 2 runs (7 atoms): 12 to 16 s each on 8 vCPUs (AMD EPYC).", "search for the step's paths with the learned potential PET-MAD and D3(BJ) (110 atoms): 4,575 s on 16 vCPUs (Intel Xeon).", "r²SCAN+rVV10 relaxation, with the learned potential PET-MAD choosing the steps, 10 runs (103 to 110 atoms): 36 to 162 s each on 16 vCPUs (AMD EPYC, Intel Xeon).", "r²SCAN+rVV10 single point, with a search for lower electronic states, 13 runs (103 to 110 atoms): 40 to 128 s each on 16 vCPUs (AMD EPYC, AMD EPYC 9755, Intel Xeon, Intel Xeon 6975P-C).", "r²SCAN+rVV10 relaxation of a molecule in the DFT code, with the learned potential PET-MAD choosing the steps, 3 runs (7 atoms): 19 to 48 s each on 8 vCPUs (AMD EPYC, Intel Xeon).", "r²SCAN+rVV10 single point of a molecule in the DFT code, with a search for lower electronic states, 5 runs (7 atoms): 25 to 82 s each on 8 vCPUs (AMD EPYC, Intel Xeon).", "r²SCAN+rVV10 search for saddles and their ends in the DFT code, with the learned potential PET-MAD choosing the steps (110 atoms): 1,476 s on 16 vCPUs (Intel Xeon).", "rev-vdW-DF2 single point of a molecule in the DFT code, with a search for lower electronic states, 4 runs (7 atoms): 22 to 120 s each on 8 vCPUs (AMD EPYC, Intel Xeon).", "RPBE single point of a molecule in the DFT code, with a search for lower electronic states, 4 runs (7 atoms): 15 to 33 s each on 8 vCPUs (AMD EPYC, Intel Xeon).", "HSE06-D3(BJ) single point of a molecule in the DFT code, with a search for lower electronic states, 4 runs (7 atoms): 30 to 79 s each on 8 vCPUs (AMD EPYC, Intel Xeon).", "ωB97M-V single point of a molecule in the DFT code, with a search for lower electronic states, 2 runs (7 atoms): 51 to 137 s each on 8 vCPUs (AMD EPYC, Intel Xeon).", "rev-vdW-DF2 single point, with a search for lower electronic states, 3 runs (103 atoms): 38 to 57 s each on 16 vCPUs (AMD EPYC).", "RPBE single point, with a search for lower electronic states, 3 runs (103 atoms): 21 to 41 s each on 16 vCPUs (AMD EPYC, Intel Xeon).", "HSE06-D3(BJ) single point, with a search for lower electronic states, 3 runs (103 atoms): 11 to 14 s each on one H200.", "ωB97M-V single point, with a search for lower electronic states, 3 runs (103 atoms): 21 to 22 s each on one H200.", "rev-vdW-DF2 single points on 4 structures in the DFT code, with a search for lower electronic states (110 atoms): 145 s on 16 vCPUs (AMD EPYC).", "RPBE single points on 4 structures in the DFT code, with a search for lower electronic states (110 atoms): 116 s on 16 vCPUs (AMD EPYC).", "HSE06-D3(BJ) single points on 4 structures in the DFT code, with a search for lower electronic states (110 atoms): 58 s on one H100.", "ωB97M-V single points on 4 structures in the DFT code, with a search for lower electronic states (110 atoms): 126 s on one H100.", "r²SCAN+rVV10 force constants by finite differences in the DFT code, 5 runs (103 to 110 atoms): 274 to 2,586 s each on 16 vCPUs (AMD EPYC, Intel Xeon).", "r²SCAN+rVV10 force constants by finite differences in the DFT code, 2 runs (7 atoms): 154 to 288 s each on 8 vCPUs (AMD EPYC, Intel Xeon).", "search for bound states with the learned potential PET-MAD and D3(BJ) (110 atoms): 339 s on 16 vCPUs (Intel Xeon).", "search for low forms with the learned potential PET-MAD and D3(BJ) (103 atoms): 1,075 s on 16 vCPUs (AMD EPYC).", "r²SCAN+rVV10 relaxation of a molecule in the DFT code, with the learned potential OrbMol-v2 choosing the steps, 2 runs (7 atoms): 20 to 31 s each on 16 vCPUs (AMD EPYC).", "a run of the DFT code that needed more memory, 2 runs (7 atoms): 47 to 75 s each on 8 vCPUs (AMD EPYC).", "ωB97M-V single point of a molecule in the DFT code, with a search for lower electronic states, 2 runs (7 atoms): 16 to 18 s each on one H200."]}